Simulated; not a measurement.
{"title": "BH₃(g) → BH₂* + H*, at the two atoms of one dimer (bare Si and bare Si) on Si(001)-2×1, with one P atom just under the site", "sort": "dissociative adsorption", "process": "epitaxy on Si from the vapour, or its doping, pretreatment or contamination", "equation": "BH₃(g) → BH₂* + H*", "surface": "Si(001)-2×1, with one P atom just under the site: rows of dimers, eight to a cell. It is clean. The site is the two atoms of one dimer (Si and Si), which are bare. In the equation, * marks a group on the surface.", "molecules": ["borane"], "series": [{"series": "dissociative adsorption, as a guest atom changes (reaction: BH₃(g) → BH₂* + H*; crystal: Si; face: (001)-2×1; cover of the other sites: none; at the two atoms of one dimer (bare Si and bare Si))", "what_changes": "a guest atom", "here": "with one P atom just under the site"}, {"series": "dissociative adsorption, as the reaction changes (crystal: Si; face: (001)-2×1; cover of the other sites: none; a guest atom: with one P atom just under the site; at the two atoms of one dimer (bare Si and bare Si))", "what_changes": "the reaction", "here": "BH₃(g) → BH₂* + H*"}], "method": {"slab": "The slab has 7 atomic layers, and was built at the bulk's r²SCAN+rVV10 lattice constants. Its lowest two layers are held, as is the underside's ending of H. The top's reconstruction and cover were chosen, and weren't tested against others. For this record DFT relaxed all but the 64 held atoms of the slab's 144 (Si₁₁₁PH₃₂), in a periodic cell of 15.37 by 15.37 Å at 90° (2.36 nm²) that is 25 Å high.", "dft": "Plane-wave PAW DFT in our DFT code, with a cutoff of 510 eV (around which the plane waves fade out), the single k-point (0.25, 0.25), Gaussian smearing of 0.02 eV and a dipole correction. Each gas is one molecule in a box, at the same cutoff. Structures were converged on r²SCAN+rVV10's own forces, to 0.03 eV/Å unless a doubt says otherwise, by our optimiser, in which a learned potential only chooses the next point. Each energy is then a single point with a search for lower electronic states, magnetic ones included. The values in HSE06-D3(BJ), rev-vdW-DF2 and RPBE are such single points on r²SCAN+rVV10's structures, and not those methods' own minima or saddles. RPBE has no dispersion term, so can put a state that dispersion binds, as it does a large adsorbed molecule, far too high.", "search": "Paths were searched with the potential PET-MAD (PET-MAD-S 1.6, learned from r²SCAN without spin), with D3(BJ) added. From 2 choices of reacting atoms it relaxed 216 poses with the bonds half made, tried to climb from 31 of them to saddles, and drove the bonds from 20 other starts, and found 17 paths, repeats included. Some of those tries were on this slab with its other bare atoms of group IV capped by H, since the potential can let them catch the fragments. A saddle from there was only a first guess on the bare slab. 3 of the lowest paths were then tried in DFT. The record gives one that runs downhill from the gas if there is one, and otherwise the lowest, preferring those without side reactions. Each saddle has a negative curvature in DFT, and was followed down on both sides. A lower path, or another reaction altogether, may exist. Any barrier between the gas and the path's start wasn't searched for in DFT.", "zero_point_terms": "They are harmonic, from the vibrations of 10 atoms at and around the reacting bonds, with all the others held. Each is for r²SCAN+rVV10's own states, and needn't suit a method whose value is between others.", "warnings": "The optimiser's points go through the program's interface for dynamics, which can warn of a trajectory's energy whenever the search jumps to an unrelated structure. A real change of electronic state at a given structure shows against its single point, and is then listed as a doubt."}, "known_errors": ["This sort of step missed our check against measurements. Against 3 measured activation energies of hydrides' and HCl's sticking on Si(001) and Ge(001), with zero-point terms added and the lowest of our mechanisms for each, r²SCAN+rVV10 was off by 0.33 eV on average (98% of their mean size), and too low in each. On the same structures the error was 0.26 eV (77%) in HSE06-D3(BJ), 0.21 eV (62%) in rev-vdW-DF2, 0.19 eV (57%) in RPBE. An apparent activation energy of sticking is only a rough measure of the saddle's energy from the gas.", "In 94 random steps of this kind, a second search with two to four times the tries found a path more than 0.1 eV lower, or one with no barrier, in 6, where barriers averaged 1.0 eV. Six slower ones hadn't ended, and neither search can find a mechanism that wasn't among its routes.", "On our structures, mostly of non-metals, VASP's single points repeated 133 of r²SCAN+rVV10's barriers to 0.008 eV on average (1% of their mean size), and 159 reaction energies to 0.012 eV (1%). A finer k-mesh moved such values by under 0.01 eV on average (under 1%), and by 0.17 eV at most.", "Energies are electronic ones, extrapolated to no smearing, with no zero-point, thermal or entropy terms and no spin–orbit coupling. They hold for this slab and coverage, and the slab's size wasn't varied for this case."], "doubts": ["Some of these results are doubtful; see the notes after them."], "reacting_bonds": {"site_and_mechanism": "BH₂ goes to a surface Si atom and H to the other", "bonds_to_form": ["B145–Si12", "H146–Si11"], "bonds_to_break": ["B145–H146"]}, "outcome": "One saddle was found on the path.", "values": [{"quantity": "barrier, for a later part of the step", "definition": "The energy of the saddle less that of the path's start.", "eV": {"r²SCAN+rVV10": 0.05, "HSE06-D3(BJ)": 0.05, "rev-vdW-DF2": 0.05, "RPBE": 0.06}, "agreement": "The slab's 3 methods with dispersion span 0.00 eV.", "zero_point_term_to_add_eV": {"r²SCAN+rVV10": -0.04}}, {"quantity": "saddle's energy from the gas, for a later part of the step", "definition": "The energy of the saddle less that of the reactants apart. It's negative where the saddle lies below the gas's level.", "eV": {"r²SCAN+rVV10": -2.12, "HSE06-D3(BJ)": -2.12, "rev-vdW-DF2": -1.83, "RPBE": -1.51}, "agreement": "The slab's 3 methods with dispersion agree on the sign, and span 0.29 eV, or 14% of r²SCAN+rVV10's value. RPBE, without dispersion, has the same sign as r²SCAN+rVV10.", "zero_point_term_to_add_eV": {"r²SCAN+rVV10": 0.06}}, {"quantity": "reverse barrier, for a part of the step", "definition": "The energy of the saddle less that of the path's end.", "eV": {"r²SCAN+rVV10": 0.07, "HSE06-D3(BJ)": 0.05, "rev-vdW-DF2": 0.08, "RPBE": 0.09}, "agreement": "The slab's 3 methods with dispersion span 0.03 eV.", "zero_point_term_to_add_eV": {"r²SCAN+rVV10": -0.01}}, {"quantity": "reaction energy", "definition": "The energy of the path's end less that of the reactants apart. It's negative where the step releases energy. The product is the minimum in which this path ends, and may not be the lowest.", "eV": {"r²SCAN+rVV10": -2.19, "HSE06-D3(BJ)": -2.17, "rev-vdW-DF2": -1.91, "RPBE": -1.59}, "agreement": "The slab's 3 methods with dispersion agree on the sign, and span 0.28 eV, or 13% of r²SCAN+rVV10's value. RPBE, without dispersion, has the same sign as r²SCAN+rVV10.", "zero_point_term_to_add_eV": {"r²SCAN+rVV10": 0.08}}, {"quantity": "reaction energy to the lowest product found", "definition": "The same equation's energy, to the lowest product of a separate search over sites and conformers, which a learned potential proposed and DFT relaxed. No path to that product was calculated. This case's series take this value. Its route or site, before it relaxed: BH₂ goes to a surface Si atom and H to the other. In it Si11 is bonded to B145, P23, Si12 and Si27; Si12 is bonded to H146, Si24, Si28 and Si11; B145 is bonded to H147, H148, Si7 and Si11; H146 is bonded to Si12.", "eV": {"r²SCAN+rVV10": -2.82, "HSE06-D3(BJ)": -2.77, "rev-vdW-DF2": -2.5, "RPBE": -2.18}, "agreement": "The slab's 3 methods with dispersion agree on the sign, and span 0.32 eV, or 11% of r²SCAN+rVV10's value. RPBE, without dispersion, has the same sign as r²SCAN+rVV10."}], "rate_constants": {"about": "log₁₀ of rates in s⁻¹ over one saddle at one site, by harmonic transition-state theory. Each takes its method's energies, and r²SCAN+rVV10's quantum vibrations of the atoms that the zero-point terms cover, with those under 50 cm⁻¹ raised to that. The spread is that of the methods with dispersion. It isn't the whole error, since tunnelling, other paths, anharmonic motion and the other atoms' entropy are left out. None is given where a barrier is too low for the theory, or from a molecule that the method binds by under 3kT. They haven't been checked against measurements, and aren't rates of growth or etching.", "tables": [{"of": "Backwards from the path's end over the saddle. That saddle is only a later part's, and an earlier one may lie higher.", "rates": [{"celsius": 400, "log10_per_second": {"r²SCAN+rVV10": 11.9, "HSE06-D3(BJ)": 12.1, "rev-vdW-DF2": 11.9, "RPBE": 11.8}, "spread_in_decades": 0.2}, {"celsius": 600, "log10_per_second": {"r²SCAN+rVV10": 12.0, "HSE06-D3(BJ)": 12.1, "rev-vdW-DF2": 12.0, "RPBE": 12.0}, "spread_in_decades": 0.1}, {"celsius": 800, "log10_per_second": {"r²SCAN+rVV10": 12.1, "HSE06-D3(BJ)": 12.2, "rev-vdW-DF2": 12.1, "RPBE": 12.0}, "spread_in_decades": 0.1}, {"celsius": 1000, "log10_per_second": {"r²SCAN+rVV10": 12.2, "HSE06-D3(BJ)": 12.2, "rev-vdW-DF2": 12.1, "RPBE": 12.1}, "spread_in_decades": 0.1}]}]}, "notes": ["HSE06-D3(BJ)'s values are less sure, since the program warned of the surface before the step, the path's start, the saddle and the path's end (dispersion reference change, gap may close)."], "states": {"about": "All of these are r²SCAN+rVV10's, unless a key names another method. An atom's number is its place in the cell, and a bonded neighbour is any atom within about 1.3 times the sum of the covalent radii, which at a saddle can be a mere contact. Energies count from the surface before the step, with any arriving gas far away. An imaginary wavenumber is from DFT's curvature along a direction that the optimiser's model gave, so its size is a lower limit. Stiff vibrations are the harmonic ones above 1300 cm⁻¹, of the atoms around the reacting bonds alone. Bader's charges are left out where their basins were doubtful, and on a slab with covalent bonds between like atoms, where their signs can mislead. Löwdin's are on another scale, and are too positive by the electrons that their orbitals miss, as their mean shows. Atoms' moments are Hirshfeld's. A slab's gap and edges are those of the whole thin slab at its k-points, surface states and underside included, so they aren't the material's own. Those points omit Γ, so they can overstate even the slab's gap, and serve only to compare states. Where a molecule has no bound empty level, its LUMO is a state of its box. The dipole is the whole cell's, and is positive where its positive end is on top.", "in_order": [{"state": "the surface before the step", "is": "a minimum", "bonded_neighbours_Å": {"Si11": "P23 2.28, Si27 2.31, Si12 2.33", "Si12": "Si11 2.33, Si24 2.39, Si28 2.40"}, "loewdin_charges_e": {"Si11": 0.25, "Si12": -0.12, "mean of all atoms": 0.04}, "moments_muB": {"cell": 1.0, "Si8": 0.21, "Si11": 0.15, "Si16": 0.11, "Si3": 0.11}, "gap_eV": {"r²SCAN+rVV10": 0.25, "HSE06-D3(BJ)": 0.4}, "band_edges_from_the_vacuum_eV": {"r²SCAN+rVV10": {"highest_filled": -5.0, "lowest_empty": -4.76}, "HSE06-D3(BJ)": {"highest_filled": -4.96, "lowest_empty": -4.56}}, "dipole_e_Å": -0.38}, {"state": "the arriving gas", "is": "a molecule of BH₃", "lengths_Å": {"B145–H146": 1.19}, "stiff_vibrations_per_cm": [2560, 2691, 2692], "bonded_neighbours_Å": {"B145": "H147 1.19, H148 1.19, H146 1.19", "H146": "B145 1.19"}, "loewdin_charges_e": {"B145": 0.02, "H146": 0.06, "mean of all atoms": 0.05}, "homo_lumo_gap_eV": {"r²SCAN+rVV10": 6.27, "HSE06-D3(BJ)": 7.17}}, {"state": "the path's start", "is": "a minimum", "energy_eV": -2.16, "lengths_Å": {"B145–Si12": 2.04, "H146–Si11": 1.6, "B145–H146": 1.44}, "stiff_vibrations_per_cm": [1724, 2534, 2630], "bonded_neighbours_Å": {"Si11": "H146 1.60, B145 2.27, P23 2.29, Si12 2.35, Si27 2.35", "Si12": "B145 2.04, Si24 2.35, Si11 2.35, Si28 2.35", "B145": "H147 1.20, H148 1.20, H146 1.44, Si12 2.04, Si11 2.27", "H146": "B145 1.44, Si11 1.60"}, "loewdin_charges_e": {"Si11": 0.38, "Si12": 0.16, "B145": -0.47, "H146": 0.09, "mean of all atoms": 0.04}, "moments_muB": {"cell": 1.0, "Si8": 0.53}, "gap_eV": {"r²SCAN+rVV10": 0.35, "HSE06-D3(BJ)": 0.64}, "dipole_e_Å": -0.43, "other_bonds_since_the_reactants": "Si11–B145 formed"}, {"state": "the saddle", "is": "a saddle", "energy_eV": -2.12, "lengths_Å": {"B145–Si12": 1.99, "H146–Si11": 1.53, "B145–H146": 1.83}, "angles_deg": {"H146–B145–Si12": 104, "B145–H146–Si11": 92}, "imaginary_wavenumber_per_cm": 309, "stiff_vibrations_per_cm": [1989, 2558, 2656], "bonded_neighbours_Å": {"Si11": "H146 1.53, P23 2.30, Si27 2.36, Si12 2.40, B145 2.42", "Si12": "B145 1.99, Si24 2.35, Si28 2.35, Si11 2.40", "B145": "H147 1.19, H148 1.19, Si12 1.99, Si11 2.42", "H146": "Si11 1.53"}, "loewdin_charges_e": {"Si11": 0.31, "Si12": 0.18, "B145": -0.35, "H146": 0.04, "mean of all atoms": 0.04}, "moments_muB": {"cell": 1.0, "Si8": 0.54}, "gap_eV": {"r²SCAN+rVV10": 0.37, "HSE06-D3(BJ)": 0.67}, "dipole_e_Å": -0.4}, {"state": "the path's end", "is": "a minimum", "energy_eV": -2.19, "lengths_Å": {"B145–Si12": 1.95, "H146–Si11": 1.5, "B145–H146": 2.59}, "stiff_vibrations_per_cm": [2147, 2568, 2663], "bonded_neighbours_Å": {"Si11": "H146 1.50, P23 2.31, Si27 2.37, Si12 2.48", "Si12": "B145 1.95, Si24 2.35, Si28 2.36, Si11 2.48", "B145": "H148 1.19, H147 1.19, Si12 1.95", "H146": "Si11 1.50"}, "loewdin_charges_e": {"Si11": 0.28, "Si12": 0.21, "B145": -0.27, "H146": -0.02, "mean of all atoms": 0.04}, "moments_muB": {"cell": 1.0, "Si8": 0.55}, "gap_eV": {"r²SCAN+rVV10": 0.36, "HSE06-D3(BJ)": 0.67}, "dipole_e_Å": -0.39}]}, "structures": {"about": "Positions in Å of the reacting groups and the atoms that hold them, with the vacuum along +z. The slab is periodic in its plane, so two bonded atoms may be printed a cell apart. The minima and saddles are r²SCAN+rVV10's.", "the path's start": "Si11 8.49 7.66 14.64; Si12 10.81 7.65 14.96; P23 7.85 5.68 13.68; Si24 11.41 5.72 13.77; Si27 7.79 9.73 13.76; Si28 11.40 9.59 13.77; B145 9.61 7.56 16.60; H146 8.23 7.48 16.21; H147 9.50 8.56 17.24; H148 9.65 6.49 17.15", "the saddle": "Si11 8.41 7.65 14.73; Si12 10.80 7.65 14.96; P23 7.85 5.69 13.68; Si24 11.41 5.72 13.77; Si27 7.80 9.71 13.76; Si28 11.40 9.59 13.76; B145 9.83 7.56 16.69; H146 8.07 7.47 16.22; H147 9.59 8.57 17.29; H148 9.74 6.49 17.20", "the path's end": "Si11 8.33 7.64 14.84; Si12 10.81 7.66 14.97; P23 7.85 5.71 13.67; Si24 11.41 5.73 13.77; Si27 7.80 9.68 13.76; Si28 11.40 9.59 13.76; B145 10.19 7.60 16.81; H146 7.69 7.45 16.18; H147 9.88 8.61 17.38; H148 10.02 6.54 17.33"}, "notes_on_the_results": {"doubts": ["At the path's start B145–H146 parted already. No saddle was located for that, and one may lie higher.", "The program warned of the lowest product in HSE06-D3(BJ) (dispersion reference change)."]}, "run_times": ["relaxations with the learned potential PET-MAD and D3(BJ) (144 atoms): 38 s on 8 vCPUs (Intel Xeon).", "r²SCAN+rVV10 relaxation in our DFT code, with the learned potential PET-MAD choosing the steps, 7 runs (144 to 148 atoms): 229 to 912 s each on 16 vCPUs (AMD EPYC).", "r²SCAN+rVV10 single point in our DFT code, with a search for lower electronic states, 10 runs (144 to 148 atoms): 238 to 927 s each on 16 vCPUs (AMD EPYC, AMD EPYC 9755).", "search for the step's paths with the learned potential PET-MAD and D3(BJ), 2 runs (148 to 162 atoms): 3,563 to 4,615 s each on 16 vCPUs (AMD EPYC).", "r²SCAN+rVV10 relaxation of a molecule in our DFT code, with the learned potential PET-MAD choosing the steps (4 atoms): 18 s on 8 vCPUs (AMD EPYC).", "r²SCAN+rVV10 single point of a molecule in our DFT code, with a search for lower electronic states (4 atoms): 20 s on 8 vCPUs (AMD EPYC).", "r²SCAN+rVV10 search for saddles and their ends in our DFT code, with the learned potential PET-MAD choosing the steps (148 atoms): 1,354 s on 16 vCPUs (AMD EPYC).", "search for the lowest product with the learned potential PET-MAD and D3(BJ) (148 atoms): 291 s on 16 vCPUs (Intel Xeon).", "rev-vdW-DF2 single point in our DFT code, with a search for lower electronic states, 2 runs (144 to 148 atoms): 257 to 344 s each on 16 vCPUs (AMD EPYC 9755, Intel Xeon).", "RPBE single point in our DFT code, with a search for lower electronic states, 2 runs (144 to 148 atoms): 163 to 168 s each on 16 vCPUs (AMD EPYC, AMD EPYC 9755).", "HSE06-D3(BJ) single point in our DFT code, with a search for lower electronic states (148 atoms): 23 s on one H100.", "rev-vdW-DF2 single point of a molecule in our DFT code, with a search for lower electronic states (4 atoms): 9 s on 8 vCPUs (AMD EPYC).", "RPBE single point of a molecule in our DFT code, with a search for lower electronic states (4 atoms): 6 s on 8 vCPUs (AMD EPYC).", "HSE06-D3(BJ) single point of a molecule in our DFT code, with a search for lower electronic states (4 atoms): 12 s on 8 vCPUs (AMD EPYC).", "HSE06-D3(BJ) single point in our DFT code, with a search for lower electronic states (144 atoms): 21 s on one H200.", "rev-vdW-DF2 single points on 3 structures in our DFT code, with a search for lower electronic states (148 atoms): 282 s on 16 vCPUs (AMD EPYC).", "RPBE single points on 3 structures in our DFT code, with a search for lower electronic states (148 atoms): 226 s on 16 vCPUs (AMD EPYC).", "HSE06-D3(BJ) single points on 3 structures in our DFT code, with a search for lower electronic states (148 atoms): 63 s on one H200.", "r²SCAN+rVV10 force constants by finite differences in our DFT code, 4 runs (144 to 148 atoms): 833 to 1,724 s each on 16 vCPUs (AMD EPYC).", "r²SCAN+rVV10 force constants by finite differences in our DFT code (4 atoms): 39 s on 8 vCPUs (AMD EPYC)."]}